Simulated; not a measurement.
{"formula": "CdAl4Sb4S", "space_group": "R3m", "property": "surface energy and band edges", "of": {"face": "(0 1 -1 20)", "terminations": ["half a plane of CdS, with Al4Sb4 at 1.95 Å beneath it as cut", "half a plane of CdS, with Al4Sb4 at 0.20 Å beneath it as cut"]}, "method": {"name": "r²SCAN+rVV10 on a slab", "program": "dft", "known_error": "In our r²SCAN tests on ten faces, ionisation energies were 0.8 eV too low on average and up to 1.7 (MgO and ZnO), and seven faces' affinities 0.4 eV off on average and up to 1.2; the surface energy is untested."}, "notes": ["The band edges given are the crystal's own.", "The surface stress is rough: in our test on one face of a metal, it went from 0.8 to 1.9 N/m with the mesh and the thickness.", "The cut leaves half of one plane on each side, and a face that ends in a whole plane can have very different values.", "The cut breaks 5.3 Al–Sb (2.65 to 2.67 Å), 1.1 Cd–Sb (2.76 Å), 0.8 Cd–S (2.65 Å) and 0.4 Al–S (2.27 Å) bonds per nm², for the two new faces together.", "The slab's two sides differ, so its energy and stress are their means, and any pair of numbers is in the order of the terminations.", "The slab is bare and stoichiometric. A learned potential (PET-OMat) chose its cut and starting positions, from which r²SCAN+rVV10 relaxed it, with its middle held. A reconstruction may have been missed.", "The remaining notes are on the crystal's structure and ground state.", "Without spin–orbit coupling, a narrow gap in r²SCAN+rVV10 of a compound of Sb, Te, Hg or Tl can be too wide as well as too narrow.", "With spin–orbit coupling a gap in r²SCAN+rVV10 is usually too narrow, so it needn't be nearer the real one than the gap without."], "caution": "Some of these results are doubtful; see the notes after them.", "structure": {"cell": {"a": 4.325, "c": 52.529}, "sites": [["Cd", "3a", 0, 0, 0], ["Al", "3a", 0, 0, 0.1961], ["Al", "3a", 0, 0, 0.3936], ["Al", "3a", 0, 0, 0.5973], ["Al", "3a", 0, 0, 0.7948], ["Sb", "3a", 0, 0, 0.1452], ["Sb", "3a", 0, 0, 0.5465], ["Sb", "3a", 0, 0, 0.744], ["Sb", "3a", 0, 0, 0.9475], ["S", "3a", 0, 0, 0.3504]], "relaxed_in": "r²SCAN+rVV10", "starting_structure": "a calculated one, made by putting other elements into a structure from the Materials Project or the Crystallography Open Database and relaxing it with the learned potential PET-OMat", "slab": {"atoms": 160, "thickness_A": 17.2, "surface_cell": {"a": 4.32, "b": 60.99, "gamma": 90.0}}}, "values": {"mean_surface_energy_J_per_m2": 0.76, "ionisation_energy_eV": [4.96, 5.13], "electron_affinity_eV": [3.97, 4.14], "work_function_eV": [4.51, 4.68], "mean_tensile_surface_stress_averaged_over_directions_N_per_m": 0.5, "outer_atoms_move_out_from_slab_middle_A": [{"Cd": -0.74, "S": -0.01}, {"Cd": -0.51, "S": 0.02}]}, "ground_state": {"method": "r²SCAN+rVV10", "program": "dft", "energy_above_hull_meV_per_atom": 16, "magnetic_order": "none"}, "notes_on_the_results": {"notes": ["The slab has next to no gap, because its faces have states of their own or charge passes between them. Moments or a larger reconstruction could open a gap and lower the energy.", "A calculation of the band edges in HSE06 failed.", "The values leave out spin–orbit coupling, which takes the crystal's gap from 0.99 to 0.79 eV, and can move both band edges.", "Another cut of this face gives 0.73 J/m², as the mean of its two sides."]}, "run_times": {"this_property": ["The learned potential PET-OMat, first guess at the structure, which DFT may not use (10 atoms): 13 s on 4 vCPUs (AMD EPYC).", "The learned potential PET-OMat, screening and relaxations of candidate slabs, 5 runs (at most 128 atoms): from 34 s (1 face) to 5.0 min (14 faces) on 16 vCPUs (AMD EPYC), summing to 10 min.", "r²SCAN+rVV10 relaxation in a fixed cell, 5 runs (cell with vacuum): from 48 s (50 atoms, 6 k-points, 5 steps) to 5.6 min (100 atoms, 6 k-points, 7 steps) on 16 vCPUs (AMD EPYC), summing to 14 min.", "r²SCAN+rVV10 relaxation in a fixed cell (80 atoms, 6 k-points, cell with vacuum, 5 steps): 6 s on one H100 GPU.", "r²SCAN+rVV10 relaxation in a fixed cell (160 atoms, 9 k-points, cell with vacuum, 6 steps): 7.0 min on 32 vCPUs (AMD EPYC).", "r²SCAN+rVV10 single point, 29 runs: from 19 s (20 atoms, 72 k-points) to 14 min (160 atoms, 7 k-points, cell with vacuum) on 16 vCPUs, summing to 84 min.", "r²SCAN+rVV10 single point, 5 runs: from 22 s (10 atoms, 112 k-points) to 77 s (20 atoms, 56 k-points) on 4 vCPUs, summing to 3.7 min.", "r²SCAN+rVV10 single point, 2 runs: 4 s (20 atoms, 112 k-points) and 4 s (40 atoms, 28 k-points, cell with vacuum) on one H100 GPU.", "r²SCAN+rVV10 single point with band energies (80 atoms, 8 k-points, bands at 17 k-points, cell with vacuum): 8 s on one H100 GPU.", "r²SCAN+rVV10 single point with band energies, 2 runs (10 atoms, bands at 1 k-point): 5 s (100 k-points) and 11 s (64 k-points) on 4 vCPUs (AMD EPYC).", "r²SCAN+rVV10 single point with band energies, 2 runs (bands at 15 k-points, cell with vacuum): 4.1 min (80 atoms, 7 k-points) and 19 min (160 atoms, 13 k-points) on 16 vCPUs (AMD EPYC).", "HSE06 single point (10 atoms, 64 k-points): 20 s on 16 vCPUs (AMD EPYC).", "HSE06 single point, 2 runs (50 atoms, cell with vacuum): 15 min (3 k-points) and 37 min (4 k-points) on 16 vCPUs (AMD EPYC).", "HSE06 single point, out of memory (100 atoms, 5 k-points, cell with vacuum): 23 s on 16 vCPUs (AMD EPYC).", "Together these used 53 vCPU-hours and 23 s of an H100.", "These runs were for 8 cuts of its faces together."]}}